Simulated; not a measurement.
{"formula": "BaEuAu2", "space_group": "Pmn2_1", "property": "relaxed structure and formation energy", "method": {"name": "r²SCAN", "program": "dft", "known_error": "On alloys and other crystals with few anions or none in our tests, it missed measured formation enthalpies by 0.05 eV per atom and volumes by 1.5% on average. Its competing phases and elements may have used any of our builds. Put on one zero, their energies agreed within 0.13 meV per atom in nine of ten, but about one magnetic run in fifty ended in another state."}, "notes": ["A learned potential took the relaxation's first steps, and DFT finished it. No distortion of lower symmetry was looked for, except any that an order of spins or orbitals brings, so the crystal may be unstable against one.", "The values with spin–orbit coupling rest on a further run, with no atom moved and the spins started along c. All the others leave it out.", "The hull is built from a list of measured and predicted phases of these elements, in the same method. Most of those were relaxed by a learned potential and then loosely by DFT, which in a few left the potential's cell as it was.", "In our tests the cohesive energies of 22 transition metals missed by 0.4 eV per atom on average, and a compound carries its elements' errors in proportion.", "The states at the Fermi level are averaged over about 0.1 eV.", "A label such as Au1 counts that element's sites, in the structure's order.", "Our list of phases has no other structure of this formula, so none was compared.", "r²SCAN puts Eu's filled 4f levels too high, which narrows the gap of a compound of divalent Eu or closes it, and its volume can be 5% too small.", "r²SCAN can choose the wrong magnetic order in a metal."], "caution": "Some of these results are doubtful; see the notes after them.", "values": {"formation_energy_eV_per_atom": -0.814, "energy_above_hull_meV_per_atom": 14, "cohesive_energy_eV_per_atom": 3.58, "band_gap_eV": 0.0, "states_at_fermi_level_per_eV_per_atom": 0.66, "unenhanced_sommerfeld_coefficient_mJ_per_K2_per_mol_of_atoms": 1.56, "density_g_per_cm3": 9.4, "volume_Å3_per_atom": 30.16, "magnetic_order": "antiferromagnetic", "kind_of_order_is_decided_in_this_method": false, "net_moment_μB_per_formula_unit": 0.0, "formation_energy_with_spin_orbit_eV_per_atom": -0.815, "band_gap_with_spin_orbit_eV": 0.0, "states_at_fermi_level_with_spin_orbit_per_eV_per_atom": 0.81, "dimensions_of_bonding": 3, "is_polar": true, "nearest_neighbours_Å": {"Au–Au": 3.05, "Eu–Au": 3.16, "Ba–Au": 3.35}, "neighbours": {"Ba": "7 Au at 3.35 to 3.54 Å and 4 Ba at 4.08 Å", "Eu": "7 Au at 3.16 to 3.24 Å", "Au1": "2 Au at 3.05 Å, 3 Eu (1 at 3.17 and 2 at 3.21 Å) and 4 Ba (1 at 3.35, 1 at 3.37 and 2 at 3.46 Å)", "Au2": "2 Au at 3.05 Å, 4 Eu (2 at 3.16 and 2 at 3.24 Å) and 3 Ba (2 at 3.40 and 1 at 3.54 Å)"}, "lowest_mixture_of_other_formulas": [{"formula": "BaAu", "space_group": "Pnma", "share_of_atoms": 0.5, "formation_energy_eV_per_atom": -0.789, "structure_is_from": "the Materials Project"}, {"formula": "EuAu", "space_group": "Pnma", "share_of_atoms": 0.5, "formation_energy_eV_per_atom": -0.868, "structure_is_from": "the Materials Project"}], "energy_above_that_mixture_meV_per_atom": 14}, "structure": {"cell": {"a": 4.851, "b": 8.064, "c": 6.168}, "sites": [["Ba", "2a", 0, 0.0698, 0], ["Eu", "2a", 0, 0.564, 0.2186], ["Au", "2a", 0, 0.2357, 0.5019], ["Au", "2a", 0, 0.6865, 0.7188]], "relaxed_in": "r²SCAN", "before_relaxation": {"source": "a calculated one from the Open Quantum Materials Database", "space_group": "Pmn2_1", "cell": {"a": 4.927, "b": 7.79, "c": 6.127}, "sites": [["Ba", "2a", 0, 0.0687, 0], ["Eu", "2a", 0, 0.5663, 0.2136], ["Au", "2a", 0, 0.2444, 0.5082], ["Au", "2a", 0, 0.6764, 0.7117]]}}, "notes_on_the_results": {"notes": ["The formation energy is relative to bcc Ba, distorted bcc Eu (antiferromagnetic in r²SCAN) and fcc Au.", "The relaxed crystal is itself among the listed phases, one from OQMD.", "The magnetic order is undecided, since the lowest states are too close to rank with confidence."]}, "run_times": {"relaxation_and_ground_state": ["The learned potential PET-OMat, first guess at the structure, which DFT may not use (8 atoms): 8 s on 4 vCPUs (AMD EPYC).", "r²SCAN single point, 6 runs (8 atoms, spin-polarised): from 16 s (54 k-points) to 23 s (160 k-points, light settings) on 4 vCPUs (AMD EPYC), summing to 2.0 min.", "r²SCAN single point, 8 runs (spin-polarised): from 17 s (8 atoms, 384 k-points) to 82 s (16 atoms, 192 k-points) on 16 vCPUs, summing to 5.7 min.", "r²SCAN relaxation (8 atoms, 160 k-points, spin-polarised, 4 steps): 13 s on 16 vCPUs (AMD EPYC).", "r²SCAN single point with band energies (16 atoms, 192 k-points, bands at 118 k-points, spin-polarised): 68 s on 16 vCPUs (AMD EPYC).", "r²SCAN single point with density of states (16 atoms, 36 k-points, 288-point k-mesh for the density of states, spin-polarised): 62 s on 16 vCPUs (Intel Xeon).", "r²SCAN+SOC single point with density of states (16 atoms, 36 k-points, 288-point k-mesh for the density of states): 2.8 min on 16 vCPUs (Intel Xeon).", "Together these used 3.0 vCPU-hours."]}}